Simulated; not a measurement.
{"formula": "V2CAs", "space_group": "P6_3/mmc", "property": "relaxed structure and ground state", "method": {"name": "r²SCANh", "program": "dft", "in_general": "The crystal is relaxed with density functional theory in a plane-wave PAW code, using r²SCANh, a hybrid of r²SCAN with a tenth of exact exchange, with spin. DFT starts from a learned potential's guess (PET-MAD or PET-OMat) where that lies near the starting structure, and from the starting structure too where the guess goes far. A few collinear magnetic orders are tried wherever a moment survives, and the relaxation keeps the starting symmetry unless such an order lowers it. All this is at 0 K, for perfectly ordered crystals, without zero-point energy, spin–orbit coupling, a Hubbard U or long-range dispersion forces. Here r²SCAN relaxes each crystal first and searches its magnetic orders. r²SCANh then relaxes it again on a coarser k-mesh, and its energy is corrected to the usual mesh by the change that r²SCAN shows between the two. That leaves an error of about 2 meV per atom in an insulator, and up to 20 in a metal. Where both functionals give a crystal no moments and a gap of over 0.15 eV, and r²SCAN shows that the coarser mesh displaces its structure, that is corrected in the same way."}, "notes": ["r²SCANh began from r²SCAN's result, and ran on a coarser k-mesh. Its energy is corrected to the usual mesh by the change that r²SCAN shows between the two, which in a metal leaves it uncertain by 5 to 20 meV per atom."], "values": {"volume_Å3_per_atom": 11.61, "density_g_per_cm3": 6.75, "band_gap_eV": 0.0, "magnetic_order": "none"}, "structure": {"cell": {"a": 3.098, "c": 11.173}, "sites": [["V", "4f", "1/3", "2/3", 0.5918], ["C", "2a", 0, 0, 0], ["As", "2c", "1/3", "2/3", 0.25]], "relaxed_in": "r²SCANh", "starting_structure": "a calculated one from the Materials Project", "before_relaxation": {"space_group": "P6_3/mmc", "cell": {"a": 3.114, "c": 11.252}, "sites": [["V", "4f", "1/3", "2/3", 0.5919], ["C", "2a", 0, 0, 0], ["As", "2c", "1/3", "2/3", 0.25]]}}, "notes_on_the_results": {"notes": ["Relaxed V₂CAs: space group P6_3/mmc, 8 atoms in the primitive cell, 11.61 Å³ per atom, 6.75 g/cm³", "Neighbours: V has 3 C at 2.06 Å, 3 As at 2.51 Å and 9 V (3 at 2.72 and 6 at 3.10 Å) [VC₃As₃ octahedron, angles 76 to 97°]. C has 6 V at 2.06 Å. As has 6 V at 2.51 Å.", "Formation energy: −0.645 eV per atom, from bcc V (space group Im-3m), graphite (space group P6_3/mmc) and grey As (space group R-3m).", "Magnetism: no moments. No lower state with moments came from a search in r²SCAN, or from a start with high spins in r²SCANh.", "r²SCAN had relaxed the crystal to 11.77 Å³ per atom.", "Band gap (r²SCANh): none, so it is a metal."]}, "run_times": {"this_calculation": ["r²SCAN single point, 12 runs (8 atoms): from 5 s (484 k-points, light settings) to 13 s (484 k-points, spin-polarised, light settings) on 4 vCPUs (AMD EPYC), summing to 94 s.", "r²SCAN single point, 2 runs (16 atoms, 288 k-points, spin-polarised, light settings): 10 to 12 s each on 16 vCPUs (AMD EPYC).", "r²SCAN relaxation (8 atoms, 576 k-points, 5 steps): 10 s on 4 vCPUs (AMD EPYC).", "r²SCANh single point, 3 runs (8 atoms, 192 k-points): from 54 s to 5.8 min (spin-polarised) on 16 vCPUs, summing to 8.1 min.", "r²SCANh relaxation (8 atoms, 192 k-points, 4 steps): 60 s on 16 vCPUs (AMD EPYC).", "Together these used 2.6 vCPU-hours."]}}